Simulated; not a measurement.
{"formula": "MgRh2Ir", "space_group": "Imm2", "property": "Bader charges", "method": {"name": "r²SCAN, with Bader's analysis of the density", "program": "our DFT code", "known_error": "In our tests on over 100 crystals, our DFT code's and VASP's mean charges of an element differed by 0.01 e in the median, and by about 0.3 e at most, in perchlorates, where our DFT code's match a calculation with all the electrons."}, "notes": ["A Bader charge is not an oxidation state: in a salt it's usually smaller, and in an alloy it also counts how the atoms share the space.", "Our own script averages the atoms' charges, and gives any maximum of the density on a bond between two like atoms of a non-metal or metalloid to those atoms.", "Electrons between the atoms, as in an electride, count as an atom's unless the density has a maximum there.", "The values leave out spin–orbit coupling."], "values": {"mean_charges_e": {"Mg": 1.61, "Rh": -0.41, "Ir": -0.8}, "mean_basin_volumes_Å3": {"Mg": 4.9, "Rh": 16.4, "Ir": 19.2}}, "structure": {"cell": {"a": 2.746, "b": 8.715, "c": 4.752}, "sites": [["Mg", "2a", 0, 0, 0], ["Rh", "4d", 0, 0.2449, 0.3238], ["Ir", "2b", 0, 0.5, 0.0134]], "relaxed_in": "r²SCAN", "starting_structure": "a calculated one from the Open Quantum Materials Database"}, "ground_state": {"method": "r²SCAN", "program": "our DFT code", "energy_above_hull_meV_per_atom": 7, "magnetic_order": "none"}, "run_times": {"this_property": ["Our DFT code, r²SCAN single point with Bader charges (4 atoms, 3,888 k-points): 34 s on 4 vCPUs (AMD EPYC)."]}}